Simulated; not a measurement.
{"formula": "MnFe4Ga", "space_group": "P-1", "property": "magnetic ground state among collinear orders", "method": {"name": "r²SCAN", "program": "dft", "known_error": "On metals of V to Ni other than oxides and halides in our tests, it told rightly whether a magnet has a net moment or is an antiferromagnet in 82 of 96, made strong magnets' net moments 14% too large on average, and gave moments to 13 of 22 that have no magnetic order. Its competing phases and elements may have used one too. Put on one zero, their energies agreed within 0.13 meV per atom in nine of ten, but about one magnetic run in fifty ended in another state."}, "notes": ["The moments are spins alone, and a site's is that within a sphere whose radius is about 0.4 of its atom's shortest bond.", "A label such as Fe1 counts that element's sites, in the structure's order.", "Moments that are too large can reverse the polarisation's sign, as they do in iron.", "r²SCAN puts the magnetic metals Cr, Fe and Co too low in energy beside many of their compounds, so one that has been made can seem unstable, most of all where that element is among its competing phases.", "In our tests r²SCAN made most magnetic metals' net moments too large, a few by over half. A weak moment can be several times too large, and even a large one may not be real."], "caution": "Some of these results are doubtful; see the notes after them.", "values": {"magnetic_order": "ferromagnetic", "kind_of_order_is_decided_in_this_method": true, "net_moment_μB_per_formula_unit": 13.86, "magnetisation_T": 2.15, "site_moments_μB": {"Mn": 3.43, "Fe1": 2.67, "Fe2": 2.89, "Fe3": 2.78, "Fe4": 2.68, "Ga": -0.12}, "spin_polarisation_at_fermi_level_percent": -42, "list_of_orders": [{"order": "parallel spins", "energy_meV_per_magnetic_atom": 0}, {"order": "Fe opposed to Mn (spins opposed in none of the Fe4–Fe4 pairs at 2.40 Å, none of the Fe3–Fe3 pairs at 2.42 Å, none of the Fe2–Fe2 pairs at 2.50 Å, all of the Fe1–Mn pairs at 2.53 Å and all of the Fe3–Mn pairs at 2.55 Å)", "energy_meV_per_magnetic_atom": 66}, {"order": "spins opposed in none of the Fe4–Fe4 pairs at 2.40 Å, none of the Fe3–Fe3 pairs at 2.42 Å, all of the Fe2–Fe2 pairs at 2.50 Å, half of the Fe1–Mn pairs at 2.53 Å and none of the Fe3–Mn pairs at 2.55 Å", "energy_meV_per_magnetic_atom": 75}, {"order": "spins opposed in all of the Fe4–Fe4 pairs at 2.40 Å, none of the Fe3–Fe3 pairs at 2.42 Å, none of the Fe2–Fe2 pairs at 2.50 Å, none of the Fe1–Mn pairs at 2.53 Å and none of the Fe3–Mn pairs at 2.55 Å", "energy_meV_per_magnetic_atom": 99}]}, "structure": {"cell": {"a": 4.852, "b": 5.74, "c": 6.449, "alpha": 102.93, "beta": 110.39, "gamma": 106.95}, "sites": [["Mn", "2i", 0.2593, 0.2169, 0.0791], ["Fe", "2i", 0.2342, 0.3666, 0.7346], ["Fe", "2i", 0.2571, 0.6973, 0.0842], ["Fe", "2i", 0.2653, 0.5474, 0.4207], ["Fe", "2i", 0.261, 0.0355, 0.4119], ["Ga", "2i", 0.2276, 0.8672, 0.735]], "relaxed_in": "r²SCAN", "starting_structure": "a calculated one from the Alexandria database"}, "ground_state": {"method": "r²SCAN", "program": "dft", "energy_above_hull_meV_per_atom": 50}, "notes_on_the_results": {"notes": ["By their coarse meshes of k-points, the list's energies can be several meV off.", "The polarisation is averaged over about 0.1 eV, and is negative since it favours the minority spin.", "This is the lowest state found from 45 collinear starts. The list's distances and energies, per Mn or Fe atom, are from rougher runs with fewer k-points, on the structure relaxed from parallel spins. With the two compared states relaxed and with the full k-points, the best other state lies 59 meV per Mn or Fe atom higher. The list leaves out further states, from +85 up."]}}